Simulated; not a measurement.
{"formula": "InGaSb2", "space_group": "I-42d", "property": "pair of antisites", "of": {"defect": "Ga and In on each other's sites", "charge": 0}, "method": {"name": "r²SCAN+rVV10 supercell, relaxed in a fixed cell", "program": "dft", "known_error": "It wasn't checked against measurement; in seven tests a larger cell changed it by up to 0.34 eV, and may change it by more where the two atoms aren't neighbours or leave their sites."}, "notes": ["Two nearby atoms of unlike elements, from among Ga, In and Sb, were exchanged in a supercell of 64 atoms that repeats every 12.6 Å, and all atoms were relaxed in the fixed cell.", "Only the neutral defect was calculated, though in a crystal with a gap a charged one may cost less.", "The values leave out spin–orbit coupling.", "The remaining notes are on the crystal's structure and ground state.", "The ground state's two gaps alone don't show whether spin–orbit coupling has inverted the bands.", "With spin–orbit coupling a gap in r²SCAN+rVV10 is usually too narrow, unless the bands are inverted, so it needn't be nearer the real one than the gap without."], "caution": "The crystal's structure or ground state is in some doubt; see the notes after the results.", "values": {"energy_to_exchange_two_nearby_atoms_eV": 0.11}, "structure": {"cell": {"a": 6.322, "c": 12.56}, "sites": [["In", "4a", 0, 0, 0], ["Ga", "4b", 0, 0, 0.5], ["Sb", "8d", 0.2729, 0.25, 0.125]], "relaxed_in": "r²SCAN+rVV10", "starting_structure": "a calculated one from the Alexandria database"}, "ground_state": {"method": "r²SCAN+rVV10", "program": "dft", "energy_above_hull_meV_per_atom": 5, "magnetic_order": "none"}, "notes_on_the_results": {"notes": ["The cheapest pair is Ga–In (4.47 Å), whose exchange takes 0.11 eV.", "The mean distance to the atoms that were nearest to each site goes from 2.65 to 2.79 Å with In on Ga's site (4 Sb) and from 2.82 to 2.68 Å with Ga on In's site (4 Sb).", "The crystal's gap in r²SCAN+rVV10 is 0.28 eV, and the swap leaves no level deep in it, and no free electrons or holes.", "A learned potential (PET-OMat) gave DFT its first guesses, and found no other low minimum by pushing the atoms around this pair, leaving aside any in which it goes back. Also relaxed: Ga–In (4.46 Å), at the same energy. Further pairs were relaxed only with that potential, which puts Ga–Sb (2.65 Å) and In–Sb (2.82 Å) higher, though it can misrank them.", "The remaining notes are on the crystal's structure and ground state.", "In r²SCAN+rVV10, a gap as narrow as this crystal's is often half the real one, or less."]}, "run_times": {"this_property": ["The learned potential PET-OMat, relaxations of a supercell with an antisite pair (64 atoms, 4 defect positions): 21 s on 16 vCPUs (Intel Xeon).", "r²SCAN+rVV10 relaxation in a fixed cell, 3 runs (64 atoms, 9 k-points, 4 steps): 75 to 91 s each on 16 vCPUs (AMD EPYC), summing to 4.0 min.", "r²SCAN+rVV10 single point, 6 runs (64 atoms): from 89 s (9 k-points, spin-polarised) to 2.2 min (3×3×3 k-mesh) on 16 vCPUs (AMD EPYC), summing to 11 min.", "r²SCAN+rVV10 single point, 2 runs (8 atoms): 11 s (72 k-points) and 18 s (6×6×6 k-mesh) on 4 vCPUs (AMD EPYC).", "Together these used 4.1 vCPU-hours.", "Its runs, timed or not, include those on the perfect crystal."]}}